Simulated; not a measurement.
{"material": "HfO2 with Ni on 3.12% of the cation sites and compensating vacancies on 1.56% of the O sites, stress-free", "wanted": "its permittivity, stiffness and piezoelectric constants", "series": ["HfO2 with 1 X on cation sites and 1 anion vacancy, in a cell of 32 formula units, stress-free: the element X changes", "HfO2 with n Ni on cation sites and n anion vacancies, in a cell of 32 formula units, stress-free: the number n changes", "Fluorite oxides with 1 Ni on cation sites and 1 anion vacancy, in a cell of 32 formula units, stress-free: the host changes"], "method": "Plane-wave PAW DFT in our DFT code, at 0 K, in a neutral periodic cell of 32 formula units, Hf31NiO63, with a smooth cutoff centred at 570 eV (510 in HSE06). Structures were searched with the learned potential PET-MAD, and relaxed on the forces of r²SCAN+rVV10. The cations are in one fixed quasi-random arrangement. Vacancies and guest anions are on the lowest sites that a search of each stress-free phase found. The search for the tetragonal phase leans against forms in which Hf and Zr lose their eighth bond, so such a form can lie lower. The cell's edges are relaxed and its angles held, but for the monoclinic one. The moments of Ni start high and parallel, and there is no Hubbard U. Values in r²SCAN, PBEsol, LDA and HSE06 are each relaxed again in that functional, on its own lattice. Gaps are between the last filled and the first empty level on four k-points that include Γ, after a search for lower electronic states. Optical permittivities and Born charges are by perturbation theory, on k-points that our DFT code refines. The ions' harmonic response, the stiffness and the Berry phases are by finite differences on the k-point (¼, ¼, ¼), and in HSE06 on those four points.", "definitions": "Permittivities are relative and at fixed strain, stiffnesses are at fixed field, and piezoelectric constants are the proper ones. All are those of one domain, with no part from moving walls, hopping defects or a change of phase. Axes 1, 2 and 3 are x, y and z, which lie along or near each cell's a, b and c. In the polar phase a is the long axis, and c points along the polarisation as counted from the fluorite structure. The tetragonal phase has a cell like the fluorite's, and its fourfold axis is that of its largest shift, which is usually a. d33f is along c, with the plane across it clamped. A mean is a third of the trace. The effective polar frequency is that at which one vibration with all the Born charges' strength would give the ions' part of the permittivity. The shifts are means along axis 3, for a field or a strain along it, and linearity is tested only there. Coordinations are Hoppe's effective ones.", "known_errors": ["Mean errors of r²SCAN+rVV10 against measurements at room temperature, with marks that were set beforehand: monoclinic and polar fluorites' static permittivity, 17% on 4 values (mark 25%); bulk yttria-stabilised zirconia's static permittivity, 21% on 4 values (mark 20%) and 44% on 1 change with doping, which misses; doped tetragonal and cubic films' static permittivity, 41% on 6 values (mark 25%), which misses; yttria-stabilised zirconia's optical permittivity, 9% on 1 value (mark 10%).", "For HfO2 and its alloys alone, the sizes were off by these amounts: static permittivity −31 to +145% (8 values).", "For ZrO2 and its alloys alone, the sizes were off by these amounts: static permittivity −11 to +27% (6 values); optical permittivity +9% (1 value).", "Laboratories differ by up to about half on these permittivities. Stiffnesses, piezoelectric constants, strained films and uncompensated vacancies weren't checked against measurements.", "Against denser k-meshes, in one or two doped cells, the semilocal permittivities, stiffnesses and e33 moved by 0.2% at most, and the shears' e by under 2%, but the one k-point splits tetragonal HfO2's two equal principal values by up to 6%.", "In 16 polar cells VASP, along our DFT code's patterns of shifts, differed on average by 2.9% in the ions' part of ε33, 3.7% in e33 and 0.6% in C33.", "In 3 doped hafnias, the standard deviation between two or three quasi-random arrangements was 0 to 2% in the monoclinic phase's mean static permittivity, 1 to 5% in the polar one's, 18 to 39% in the tetragonal one's and 7 to 43% in e33.", "In 5 doped zirconias, the standard deviation between two or three quasi-random arrangements was 0 to 1% in the monoclinic phase's mean static permittivity, 1 to 10% in the polar one's, 2 to 7% in the tetragonal one's and 3 to 32% in e33."], "doubts": ["Some of these results are doubtful; see the notes after them."], "phases": {"polar orthorhombic (Pca2₁)": {"mean_static_permittivity": {"r²SCAN+rVV10": 20.5, "r²SCAN": 21.2, "PBEsol": 21.9, "LDA": 20.7, "HSE06": 20.5}, "static_permittivity_11_22_33": {"r²SCAN+rVV10": [18.5, 22.0, 21.2], "r²SCAN": [18.9, 22.8, 21.9], "PBEsol": [19.7, 23.8, 22.2], "LDA": [18.8, 22.6, 20.8], "HSE06": [18.2, 21.8, 21.4]}, "mean_optical_permittivity": {"r²SCAN+rVV10": 4.71, "r²SCAN": 4.68, "PBEsol": 5.15, "LDA": 5.18, "HSE06": 4.38}, "e33_C_per_m2": {"r²SCAN+rVV10": -1.27, "r²SCAN": -1.16, "PBEsol": -1.19, "LDA": -1.31, "HSE06": -1.18}, "e31_C_per_m2": {"r²SCAN+rVV10": -1.42, "r²SCAN": -1.68, "PBEsol": -1.38, "LDA": -1.12, "HSE06": -1.72}, "e32_C_per_m2": {"r²SCAN+rVV10": -1.36, "r²SCAN": -1.37, "PBEsol": -1.3, "LDA": -1.25, "HSE06": -1.34}, "e15_C_per_m2": {"r²SCAN+rVV10": -0.23, "r²SCAN": -0.28, "PBEsol": -0.21, "LDA": -0.14, "HSE06": -0.3}, "e24_C_per_m2": {"r²SCAN+rVV10": 0.59, "r²SCAN": 0.58, "PBEsol": 0.64, "LDA": 0.67, "HSE06": 0.5}, "d33_pm_per_V": {"r²SCAN+rVV10": -1.8, "r²SCAN": -1.4, "PBEsol": -1.7, "LDA": -2.2, "HSE06": -1.4}, "d31_pm_per_V": {"r²SCAN+rVV10": -2.4, "r²SCAN": -3.5, "PBEsol": -2.5, "LDA": -1.3, "HSE06": -3.8}, "d32_pm_per_V": {"r²SCAN+rVV10": -1.9, "r²SCAN": -1.8, "PBEsol": -1.9, "LDA": -1.8, "HSE06": -1.6}, "d15_pm_per_V": {"r²SCAN+rVV10": -2.5, "r²SCAN": -3.3, "PBEsol": -2.5, "LDA": -1.5, "HSE06": -3.6}, "d24_pm_per_V": {"r²SCAN+rVV10": 6.4, "r²SCAN": 6.5, "PBEsol": 7.5, "LDA": 7.5, "HSE06": 5.5}, "d33f_pm_per_V": {"r²SCAN+rVV10": -3.18, "r²SCAN": -2.9, "PBEsol": -3.13, "LDA": -3.32, "HSE06": -2.91}, "C11_C22_C33_GPa": {"r²SCAN+rVV10": [387, 399, 399], "r²SCAN": [365, 398, 400], "PBEsol": [369, 380, 380], "LDA": [405, 399, 394], "HSE06": [358, 404, 405]}, "C23_C13_C12_GPa": {"r²SCAN+rVV10": [132, 117, 149], "r²SCAN": [130, 108, 139], "PBEsol": [129, 116, 145], "LDA": [138, 133, 163], "HSE06": [130, 104, 135]}, "C44_C55_C66_GPa": {"r²SCAN+rVV10": [92, 90, 129], "r²SCAN": [90, 85, 124], "PBEsol": [85, 84, 121], "LDA": [89, 93, 130], "HSE06": [92, 83, 123]}, "Hill_bulk_and_shear_moduli_GPa": {"r²SCAN+rVV10": [220, 113], "r²SCAN": [213, 110], "PBEsol": [212, 105], "LDA": [229, 112], "HSE06": [211, 111]}, "gap_eV": {"r²SCAN+rVV10": 2.66, "r²SCAN": 2.71, "PBEsol": 1.2, "LDA": 0.91, "HSE06": 4.64}, "lattice_constants_A": {"r²SCAN+rVV10": [5.228, 5.014, 5.055], "r²SCAN": [5.244, 5.027, 5.07], "PBEsol": [5.225, 5.014, 5.053], "LDA": [5.178, 4.973, 5.008], "HSE06": [5.243, 5.032, 5.073]}, "what_explains_them_in_r²SCAN+rVV10": {"volume_per_cation_site_A3": 33.12, "density_g_per_cm3": 10.339, "by_element": {"Ni": {"coordination": 4.8, "bond_A": 2.037, "bader_charge_e": 1.28, "mean_born_charge_e": 2.14, "shift_against_O_pm_per_MV_per_cm": 0.53, "shift_against_O_pm_per_percent_of_strain": -1.57}, "Hf": {"coordination": 6.7, "bond_A": 2.127, "bader_charge_e": 2.73, "mean_born_charge_e": 5.18, "shift_against_O_pm_per_MV_per_cm": 0.68, "shift_against_O_pm_per_percent_of_strain": -0.95}, "O": {"coordination": 3.4, "bond_A": 2.124, "bader_charge_e": -1.36, "mean_born_charge_e": -2.58}}, "largest_shear_stress_that_the_held_shape_leaves_GPa": 0.6, "anions'_mean_polar_shift_A": 0.27, "moment_muB": 2.0, "vacancies'_and_guest_anions'_sites": [{"what": "anion vacancy", "bonded_sites": ["Hf", "Hf", "Ni"], "nearest_dopant_A": 2.0}], "effective_polar_frequency_per_cm": 311, "ions'_part_of_the_permittivity_33": {"linear": 16.5, "between fields of ±1 MV/cm": 16.5}, "with_the_ions_clamped": {"e33_C_per_m2": 0.58, "C33_GPa": 446}, "ions'_part_of_e33_C_per_m2": {"linear": -1.85, "between strains of ±0.5%": -1.85}}}, "tetragonal (P4₂/nmc)": {"mean_static_permittivity": {"r²SCAN+rVV10": 60.9, "r²SCAN": 37.9, "PBEsol": 71.6, "LDA": 41.3}, "static_permittivity's_principal_values": {"r²SCAN+rVV10": [18.9, 40.6, 123.1], "r²SCAN": [19.4, 36.9, 57.4], "PBEsol": [20.3, 41.6, 152.8], "LDA": [19.7, 45.6, 58.7]}, "mean_optical_permittivity": {"r²SCAN+rVV10": 4.74, "r²SCAN": 4.71, "PBEsol": 5.18, "LDA": 5.23, "HSE06": 4.41}, "gap_eV": {"r²SCAN+rVV10": 3.07, "r²SCAN": 3.16, "PBEsol": 1.49, "LDA": 1.14, "HSE06": 5.24}, "lattice_constants_A": {"r²SCAN+rVV10": [5.163, 5.051, 5.051], "r²SCAN": [5.179, 5.071, 5.071], "PBEsol": [5.153, 5.055, 5.057], "LDA": [5.094, 5.009, 5.011], "HSE06": [5.177, 5.073, 5.071]}, "share_of_Hf_and_Zr_with_eight_bonds_of_those_that_vacancies_allow": {"r²SCAN+rVV10": 0.59, "r²SCAN": 0.48, "PBEsol": 0.55, "LDA": 0.63, "HSE06": 0.52}, "no_value": {"r²SCAN+rVV10": "It's unstable against some strain, so nothing that rests on its stiffness is given.", "HSE06": "It has a vibration that is unstable or too flat to judge, so nothing is given in which the ions move."}, "what_explains_them_in_r²SCAN+rVV10": {"volume_per_cation_site_A3": 32.93, "density_g_per_cm3": 10.4, "by_element": {"Ni": {"coordination": 4.6, "bond_A": 2.035, "bader_charge_e": 1.3, "mean_born_charge_e": 2.15, "shift_against_O_pm_per_MV_per_cm": 1.06}, "Hf": {"coordination": 6.6, "bond_A": 2.128, "bader_charge_e": 2.73, "mean_born_charge_e": 5.22, "shift_against_O_pm_per_MV_per_cm": 2.05}, "O": {"coordination": 3.3, "bond_A": 2.128, "bader_charge_e": -1.37, "mean_born_charge_e": -2.6}}, "largest_shear_stress_that_the_held_shape_leaves_GPa": 1.2, "anions'_mean_tetragonal_shift_along_a_b_c_A": [0.27, 0.03, 0.02], "moment_muB": 2.0, "vacancies'_and_guest_anions'_sites": [{"what": "anion vacancy", "bonded_sites": ["Hf", "Hf", "Hf", "Ni"], "nearest_dopant_A": 2.1}], "effective_polar_frequency_per_cm": 165, "ions'_part_of_the_permittivity_33": {"linear": 45.8, "between fields of ±1 MV/cm": 47.9}}}, "monoclinic (P2₁/c)": {"mean_static_permittivity": {"r²SCAN+rVV10": 17.3, "r²SCAN": 17.7, "PBEsol": 19.7, "LDA": 18.4, "HSE06": 17.1}, "static_permittivity's_principal_values": {"r²SCAN+rVV10": [14.1, 18.5, 19.2], "r²SCAN": [14.5, 19.0, 19.6], "PBEsol": [15.1, 20.3, 23.7], "LDA": [14.4, 19.4, 21.3], "HSE06": [14.2, 18.4, 18.7]}, "mean_optical_permittivity": {"r²SCAN+rVV10": 4.57, "r²SCAN": 4.54, "PBEsol": 4.98, "LDA": 5.03, "HSE06": 4.24}, "Hill_bulk_and_shear_moduli_GPa": {"r²SCAN+rVV10": [195, 99]}, "gap_eV": {"r²SCAN+rVV10": 2.37, "r²SCAN": 2.41, "PBEsol": 0.85, "LDA": 0.54, "HSE06": 4.7}, "lattice_constants_A": {"r²SCAN+rVV10": [5.266, 5.093, 5.17], "r²SCAN": [5.294, 5.114, 5.17], "PBEsol": [5.272, 5.097, 5.167], "LDA": [5.217, 5.049, 5.132], "HSE06": [5.301, 5.127, 5.165]}, "what_explains_them_in_r²SCAN+rVV10": {"angles_deg": [90.0, 90.0, 99.3], "volume_per_cation_site_A3": 34.21, "density_g_per_cm3": 10.012, "by_element": {"Ni": {"coordination": 5.2, "bond_A": 2.083, "bader_charge_e": 1.3, "mean_born_charge_e": 2.25, "shift_against_O_pm_per_MV_per_cm": 1.47}, "Hf": {"coordination": 6.7, "bond_A": 2.122, "bader_charge_e": 2.72, "mean_born_charge_e": 5.12, "shift_against_O_pm_per_MV_per_cm": 0.51}, "O": {"coordination": 3.4, "bond_A": 2.122, "bader_charge_e": -1.36, "mean_born_charge_e": -2.55}}, "largest_shear_stress_that_the_held_shape_leaves_GPa": 0.7, "moment_muB": 2.0, "vacancies'_and_guest_anions'_sites": [{"what": "anion vacancy", "bonded_sites": ["Hf", "Hf", "Ni"], "nearest_dopant_A": 2.1}], "effective_polar_frequency_per_cm": 342, "ions'_part_of_the_permittivity_33": {"linear": 13.9, "between fields of ±1 MV/cm": 13.9}}}}, "changes": {"from": "HfO2, stress-free", "the polar phase's mean static permittivity": {"r²SCAN+rVV10": -0.4, "r²SCAN": -0.4, "PBEsol": -0.4, "LDA": -0.4, "HSE06": -0.3, "methods_agree_on_the_sign": "yes"}, "the polar phase's e33, in C/m²": {"r²SCAN+rVV10": 0.13, "r²SCAN": 0.11, "PBEsol": 0.15, "LDA": 0.16, "HSE06": 0.12, "methods_agree_on_the_sign": "yes"}, "the polar phase's d33 with its plane clamped, in pm/V": {"r²SCAN+rVV10": 0.24, "r²SCAN": 0.2, "PBEsol": 0.29, "LDA": 0.32, "HSE06": 0.2, "methods_agree_on_the_sign": "yes"}, "the tetragonal phase's mean static permittivity": {"r²SCAN+rVV10": -18.7, "r²SCAN": -84.2, "PBEsol": -13.8, "LDA": -14.9, "methods_agree_on_the_sign": "yes"}, "the monoclinic phase's mean static permittivity": {"r²SCAN+rVV10": 0.0, "r²SCAN": 0.1, "PBEsol": 1.5, "LDA": 0.9, "HSE06": 0.1, "methods_agree_on_the_sign": "too close to tell"}}, "r²SCAN+rVV10_structure_of_the_polar_phase": {"cell_A": [[10.456, 0.0, 0.0], [0.0, 10.028, 0.0], [0.0, 0.0, 10.109]], "fractional_positions": {"Ni": "0.9590 0.9790 0.9729", "Hf": "0.9831 0.9910 0.5032; 0.0149 0.7610 0.7547; 0.0168 0.7613 0.2488; 0.9844 0.4869 0.9992; 0.9832 0.4960 0.5037; 0.0162 0.2578 0.7484; 0.0116 0.2656 0.2673; 0.7659 0.9910 0.7485; 0.7736 0.9904 0.2448; 0.7352 0.7584 0.0024; 0.7341 0.7603 0.4998; 0.7667 0.4904 0.7519; 0.7669 0.4930 0.2496; 0.7365 0.2541 0.0016; 0.7325 0.2576 0.5001; 0.4833 0.9894 0.0013; 0.4825 0.9899 0.5012; 0.5164 0.7588 0.7504; 0.5172 0.7607 0.2523; 0.4894 0.4942 0.9997; 0.4838 0.4918 0.4989; 0.5184 0.2584 0.7490; 0.5184 0.2573 0.2505; 0.2618 0.9886 0.7562; 0.2642 0.9890 0.2533; 0.2311 0.7603 0.0030; 0.2324 0.7593 0.5024; 0.2661 0.4957 0.7482; 0.2666 0.4923 0.2469; 0.2517 0.2625 0.9898; 0.2360 0.2581 0.4999", "O": "0.8603 0.8487 0.8685; 0.8821 0.8531 0.6234; 0.8682 0.8566 0.3749; 0.8798 0.8444 0.1248; 0.9350 0.5862 0.8211; 0.8153 0.5901 0.5710; 0.9336 0.5895 0.3213; 0.8154 0.5833 0.0664; 0.8692 0.3499 0.8763; 0.8826 0.3553 0.6257; 0.8667 0.3567 0.3786; 0.8886 0.3510 0.1282; 0.9344 0.0864 0.8026; 0.8132 0.0877 0.5652; 0.9367 0.0901 0.3205; 0.8307 0.0915 0.0685; 0.6142 0.8947 0.8764; 0.6316 0.8948 0.6252; 0.6176 0.8958 0.3757; 0.6339 0.8968 0.1252; 0.6823 0.6585 0.8197; 0.5654 0.6615 0.5677; 0.6840 0.6602 0.3194; 0.5672 0.6612 0.0723; 0.6193 0.3937 0.8751; 0.6332 0.3951 0.6250; 0.6169 0.3946 0.3750; 0.6372 0.3927 0.1249; 0.6827 0.1586 0.8209; 0.5657 0.1598 0.5697; 0.6868 0.1608 0.3162; 0.5670 0.1580 0.0700; 0.3652 0.8554 0.8775; 0.3810 0.8556 0.6281; 0.3675 0.8535 0.3775; 0.3862 0.8559 0.1265; 0.4343 0.5909 0.8198; 0.3170 0.5901 0.5695; 0.4329 0.5882 0.3168; 0.3154 0.5850 0.0673; 0.3726 0.3591 0.8706; 0.3841 0.3549 0.6232; 0.3656 0.3554 0.3719; 0.3901 0.3557 0.1216; 0.4285 0.0945 0.8255; 0.3147 0.0897 0.5735; 0.4334 0.0900 0.3217; 0.3058 0.0896 0.0715; 0.1126 0.8922 0.8825; 0.1309 0.8964 0.6296; 0.1170 0.8947 0.3807; 0.1413 0.8836 0.1357; 0.1830 0.6615 0.8199; 0.0668 0.6614 0.5735; 0.1847 0.6577 0.3241; 0.0711 0.6467 0.0774; 0.1218 0.3954 0.8761; 0.1346 0.3948 0.6252; 0.1168 0.3992 0.3765; 0.1332 0.3589 0.1230; 0.1791 0.1586 0.8277; 0.0655 0.1640 0.5652; 0.1803 0.1599 0.3179"}}, "notes_on_the_results": {"doubts": ["In every method the tetragonal cell has distorted with the cell's own period, and only 48 to 63% of the Hf and Zr that could have eight bonds keep them. That can halve its permittivity.", "In r²SCAN+rVV10 the tetragonal cell would deform if it were wholly free, so its permittivity is only that of a held cell. The other methods weren't tested for that.", "The methods disagree widely on the tetragonal phase's mean static permittivity: from 37.9 to 71.6.", "The tetragonal phase's atoms moved further after its cell was relaxed, which leaves a stress of 0.6 GPa in r²SCAN+rVV10.", "In LDA the monoclinic phase's gap is under 0.6 eV, where a functional's error in the gap can weigh heavily on the responses."]}, "run_times": ["one phase's search with PET-MAD, and its r²SCAN+rVV10 relaxations in our DFT code, 6 runs (95 atoms): 779 to 2,348 s each on 8 vCPUs (AMD EPYC).", "r²SCAN+rVV10 relaxations and responses to fields and strains, for 3 phases, in our DFT code (95 atoms): 14,416 s on 16 vCPUs (AMD EPYC).", "the phases relaxed again in r²SCAN, in our DFT code, with steps from PET-MAD (95 atoms): 675 s on 8 vCPUs (AMD EPYC).", "r²SCAN relaxations and responses to fields and strains, for 3 phases, in our DFT code (95 atoms): 7,255 s on 16 vCPUs (AMD EPYC).", "the phases relaxed again in PBEsol, in our DFT code, with steps from PET-MAD (95 atoms): 1,136 s on 8 vCPUs (AMD EPYC).", "PBEsol relaxations and responses to fields and strains, for 3 phases, in our DFT code (95 atoms): 3,183 s on 16 vCPUs (AMD EPYC).", "the phases relaxed again in LDA, in our DFT code, with steps from PET-MAD (95 atoms): 1,084 s on 8 vCPUs (AMD EPYC).", "LDA relaxations and responses to fields and strains, for 3 phases, in our DFT code (95 atoms): 3,015 s on 16 vCPUs (AMD EPYC).", "HSE06 relaxations and responses to fields and strains, for 3 phases, in our DFT code (95 atoms): 1,675 s on one H200."]}